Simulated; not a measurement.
{"formula": "CsAlP2TeS6", "space_group": "C2", "property": "orbital make-up of the electronic states", "method": {"name": "r²SCAN+rVV10, with Löwdin's projections of the states", "program": "our DFT code", "known_error": "In our tests on 61 crystals, our DFT code and VASP agreed within 0.05 eV on a centre and 1 point on a share nine times in ten, but another choice of orbitals often changes a share by 10 to 60% of itself, and typically moves a centre by 0.1 eV, or by 0.3 for an early metal's d and 0.7 for a metal's p."}, "notes": ["Our DFT code projects the states on free atoms' orbitals, made orthogonal by Löwdin's method, and our own script averages over energy, so counts and shares are approximate.", "A shell's centre is the mean energy of the middle 80% of its filled states, over all its element's atoms, and its marks are the means around their 10% and 90% points. Its count includes its share of the bonds, so a formally empty shell has one too.", "Energies are from the valence-band top, and states are counted down to −17 eV. A shell may have gaps between its marks, so its centre is a mean and needn't be a level. Weight in a distant band can pull a mark far out, and the centre too.", "The shares of the highest filled and the lowest empty state are means over any states that are degenerate with them. Those within 0.3 eV can differ, since a flatter band nearby can outweigh that state.", "The rest of the states lies in shells that aren't named, such as most elements' outer s, or in no orbital, as between the atoms. Most metals' empty p shells aren't projected on, so their neighbours' counts and shares take in part of that weight.", "The empty d shell of Cs isn't projected on, so the other atoms' shares take in part of that weight.", "These states are calculated without spin–orbit coupling, which would split Cs 5p and Te 5p.", "The remaining notes are on the crystal's structure and ground state.", "The gap in r²SCAN+rVV10 is typically 20 to 30% too narrow, by our tests."], "values": {"filled_shells": {"Cs 5p": {"electrons_per_atom": 6.0, "centre_eV": -7.69, "lower_mark_eV": -7.9, "upper_mark_eV": -7.4}, "Al 3p": {"electrons_per_atom": 1.7, "centre_eV": null, "lower_mark_eV": null, "upper_mark_eV": -2.2}, "P 3p": {"electrons_per_atom": 2.9, "centre_eV": null, "lower_mark_eV": null, "upper_mark_eV": -3.5}, "Te 5s": {"electrons_per_atom": 1.8, "centre_eV": -10.27, "lower_mark_eV": -11.9, "upper_mark_eV": -4.3}, "Te 5p": {"electrons_per_atom": 4.0, "centre_eV": -2.07, "lower_mark_eV": -6.2, "upper_mark_eV": -0.2}, "S 3p": {"electrons_per_atom": 4.6, "centre_eV": -2.53, "lower_mark_eV": -6.2, "upper_mark_eV": -0.6}}, "shares_within_0.3_eV_of_the_valence_band_top_percent": {"S 3p": 56, "Te 5p": 38, "P 3p": 1, "the rest": 4}, "shares_within_0.3_eV_of_the_conduction_band_bottom_percent": {"S 3p": 30, "Te 5p": 27, "P 3p": 12, "Al 3p": 1, "the rest": 29}, "shares_of_the_highest_filled_state_percent": {"S 3p": 71, "Te 5p": 20, "P 3p": 2, "Te 5s": 1, "the rest": 5}, "shares_of_the_lowest_empty_state_percent": {"S 3p": 29, "Te 5p": 27, "P 3p": 11, "Al 3p": 2, "the rest": 31}}, "structure": {"cell": {"a": 8.977, "b": 9.474, "c": 7.196, "beta": 96.81}, "sites": [["Cs", "2a", 0, 0, 0], ["Al", "2b", 0, 0.6297, 0.5], ["P", "4c", 0.2101, 0.2783, 0.5756], ["Te", "2b", 0, 0.1072, 0.5], ["S", "4c", 0.1445, 0.4559, 0.7008], ["S", "4c", 0.1483, 0.6606, 0.2421], ["S", "4c", 0.1769, 0.8026, 0.6512]], "relaxed_in": "r²SCAN+rVV10", "starting_structure": "a calculated one from the Open Quantum Materials Database"}, "ground_state": {"method": "r²SCAN+rVV10", "program": "our DFT code", "energy_above_hull_meV_per_atom": 53, "magnetic_order": "none"}, "notes_on_the_results": {"notes": ["Part of Al 3p lies far down, among the s bands, which pull its lower mark down to −14.6 eV, and can pull its centre too, which comes out at −6.98 eV, so neither is given as a value.", "Part of P 3p lies far down, among the s bands, which pull its lower mark down to −13.1 eV, and can pull its centre too, which comes out at −7.03 eV, so neither is given as a value.", "The highest energy at which Cs 5p holds most of the states is −7.47 eV, with no empty range between that and the next filled states."]}, "run_times": {"this_property": ["Our DFT code, r²SCAN+rVV10 single point with density of states (11 atoms, 4×4×4 k-mesh, 648-point k-mesh for the density of states): 2.7 min on 16 vCPUs (Intel Xeon)."]}}